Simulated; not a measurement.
{"formula": "La8CoPd2", "space_group": "C2/m", "property": "orbital make-up of the electronic states", "method": {"name": "r²SCAN, with Löwdin's projections of the states", "program": "our DFT code", "known_error": "In our tests on 61 crystals, our DFT code and VASP agreed within 0.05 eV on a centre and 1 point on a share nine times in ten, but another choice of orbitals often changes a share by 10 to 60% of itself, and typically moves a centre by 0.1 eV, or by 0.3 for an early metal's d and 0.7 for a metal's p."}, "notes": ["Our DFT code projects the states on free atoms' orbitals, made orthogonal by Löwdin's method, and our own script averages over energy, so counts and shares are approximate.", "A shell's centre is the mean energy of the middle 80% of its filled states, over all its element's atoms, and its marks are the means around their 10% and 90% points. Its count includes its share of the bonds, so a formally empty shell has one too.", "Energies are from the Fermi level, and states are counted down to −12 eV, or −17 for La 5d. A shell may have gaps between its marks, so its centre is a mean and needn't be a level. Weight in a distant band can pull a mark far out, and the centre too.", "Densities of states are of both spins, and are converged to about 5%, except beside narrow peaks and in dips. Those at the Fermi level are averaged over about 0.1 eV, so beside a steep edge they take in its tail.", "The rest of the states lies in shells that aren't named, such as most elements' outer s, or in no orbital, as between the atoms. Most metals' empty p shells aren't projected on, so their neighbours' counts and shares take in part of that weight.", "The d shell of La is wide enough to take in part of the neighbours' states, so its weight in the filled states and at the Fermi level can be too high.", "The f shell of La is empty in the free atom, so its count is mixed in from other states, and its weight in the filled states and at the Fermi level depends much on the projection.", "The remaining notes are on the crystal's structure and ground state.", "r²SCAN puts the magnetic metals Cr, Fe and Co too low in energy beside many of their compounds, so one that has been made can seem unstable, most of all where that element is among its competing phases.", "r²SCAN can give a metal moments that are too large, or that the real one lacks, and can choose the wrong order."], "values": {"filled_shells": {"La 5d": {"electrons_per_atom": 2.2, "centre_eV": -1.29, "lower_mark_eV": -3.1, "upper_mark_eV": -0.2}, "La 4f": {"electrons_per_atom": 0.1, "centre_eV": -1.32, "lower_mark_eV": -3.5, "upper_mark_eV": -0.2}, "Co 3d": {"electrons_per_atom": 7.9, "centre_eV": -1.69, "lower_mark_eV": -2.2, "upper_mark_eV": -1.2}, "Pd 4d": {"electrons_per_atom": 9.2, "centre_eV": -3.54, "lower_mark_eV": -3.8, "upper_mark_eV": -3.2}}, "states_at_the_fermi_level_per_eV_per_atom": 0.85, "mean_states_per_eV_per_atom_in_ranges_from_the_fermi_level": {"−1.5 to 0 eV": 1.05, "−0.3 to 0 eV": 0.91, "0 to 0.3 eV": 1.0, "0 to 1.5 eV": 1.45}, "shares_at_the_fermi_level_percent": {"La 5d": 74, "La 4f": 8, "Co 3d": 2, "Pd 4d": 2, "the rest": 14}, "states_at_the_fermi_level_per_eV_per_atom_of_its_element": {"La 5d": 0.86, "La 4f": 0.088, "Co 3d": 0.22, "Pd 4d": 0.088}}, "structure": {"cell": {"a": 19.218, "b": 3.957, "c": 9.271, "beta": 94.43}, "sites": [["La", "4i", 0.0939, 0, 0.5377], ["La", "4i", 0.1566, 0, 0.9813], ["La", "4i", 0.2801, 0, 0.6633], ["La", "4i", 0.4904, 0, 0.8089], ["Co", "2a", 0, 0, 0], ["Pd", "4i", 0.3298, 0, 0.2622]], "relaxed_in": "r²SCAN", "starting_structure": "a calculated one from the Alexandria database"}, "ground_state": {"method": "r²SCAN", "program": "our DFT code", "energy_above_hull_meV_per_atom": 42, "magnetic_order": "ferromagnetic", "kind_of_order_is_decided_in_this_method": false}, "notes_on_the_results": {"notes": ["Within 1.5 eV of the Fermi level the density of states, per eV and atom and averaged over about 0.1 eV, is highest (1.98) at +1.25 eV. Within 1.5 eV of the Fermi level it is lowest (0.85) at the Fermi level."]}, "run_times": {"this_property": ["Our DFT code, r²SCAN single point with density of states (11 atoms, 324 k-points, 2,023-point k-mesh for the density of states, spin-polarised): 10 min on 16 vCPUs (AMD EPYC).", "Our DFT code, r²SCAN single point with density of states (11 atoms, 324 k-points, 2,023-point k-mesh for the density of states, spin-polarised): 10 min on 32 vCPUs (AMD EPYC).", "Together these used 8.2 vCPU-hours."]}}